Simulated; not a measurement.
{"formula": "Pd4InAl3", "space_group": "R3", "property": "orbital make-up of the electronic states", "method": {"name": "r²SCAN, with Löwdin's projections of the states", "program": "our DFT code", "known_error": "In our tests on 61 crystals, our DFT code and VASP agreed within 0.05 eV on a centre and 1 point on a share nine times in ten, but another choice of orbitals often changes a share by 10 to 60% of itself, and typically moves a centre by 0.1 eV, or by 0.3 for an early metal's d and 0.7 for a metal's p."}, "notes": ["Our DFT code projects the states on free atoms' orbitals, made orthogonal by Löwdin's method, and our own script averages over energy, so counts and shares are approximate.", "A shell's centre is the mean energy of the middle 80% of its filled states, over all its element's atoms, and its marks are the means around their 10% and 90% points. Its count includes its share of the bonds, so a formally empty shell has one too.", "Energies are from the Fermi level, and states are counted down to −12 eV, or −17 for In 5s, In 5p and Al 3p. A shell may have gaps between its marks, so its centre is a mean and needn't be a level. Weight in a distant band can pull a mark far out, and the centre too.", "Densities of states are of both spins, and are converged to about 5%, except beside narrow peaks and in dips. Those at the Fermi level are averaged over about 0.1 eV, so beside a steep edge they take in its tail.", "The rest of the states lies in shells that aren't named, such as most elements' outer s, or in no orbital, as between the atoms. Most metals' empty p shells aren't projected on, so their neighbours' counts and shares take in part of that weight.", "These states are calculated without spin–orbit coupling, which would split In 5p."], "structure": {"cell": {"a": 6.976, "c": 8.721}, "sites": [["Pd", "3a", 0, 0, 0], ["Pd", "9b", 0.0187, 0.7596, 0.4573], ["In", "3a", 0, 0, 0.6918], ["Al", "9b", 0.1082, 0.3987, 0.8972]], "relaxed_in": "r²SCAN", "starting_structure": "a calculated one from the Open Quantum Materials Database"}, "values": {"filled_shells": {"Pd 4d": {"electrons_per_atom": 9.3, "centre_eV": -3.58, "lower_mark_eV": -5.3, "upper_mark_eV": -2.0}, "In 5s": {"electrons_per_atom": 1.0, "centre_eV": -6.5, "lower_mark_eV": -9.1, "upper_mark_eV": -1.4}, "In 5p": {"electrons_per_atom": 2.1, "centre_eV": -3.81, "lower_mark_eV": -7.4, "upper_mark_eV": -0.6}, "Al 3p": {"electrons_per_atom": 2.1, "centre_eV": -3.77, "lower_mark_eV": -7.5, "upper_mark_eV": -0.5}}, "states_at_the_fermi_level_per_eV_per_atom": 0.27, "mean_states_per_eV_per_atom_in_ranges_from_the_fermi_level": {"−1.5 to 0 eV": 0.39, "−0.3 to 0 eV": 0.38, "0 to 0.3 eV": 0.18, "0 to 1.5 eV": 0.2}, "shares_at_the_fermi_level_percent": {"Al 3p": 39, "Pd 4d": 28, "In 5p": 12, "In 5s": 3, "the rest": 19}, "states_at_the_fermi_level_per_eV_per_atom_of_its_element": {"Pd 4d": 0.15, "In 5s": 0.062, "In 5p": 0.27, "Al 3p": 0.28}}, "ground_state": {"method": "r²SCAN", "program": "our DFT code", "energy_above_hull_meV_per_atom": 44, "magnetic_order": "none"}, "notes_on_the_results": {"notes": ["Within 1.5 eV of the Fermi level the density of states, per eV and atom and averaged over about 0.1 eV, is highest (0.43) at −0.50 eV. Within 1.5 eV of the Fermi level it is lowest (0.10) at +0.40 eV."]}, "run_times": {"this_property": ["Our DFT code, r²SCAN single point with density of states (8 atoms, 7×7×7 k-mesh, 13×13×13 k-mesh for the density of states): 27 s on 16 vCPUs (AMD EPYC)."]}}